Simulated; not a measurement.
{"formula": "Tl2MgSnS4", "space_group": "I-42m", "property": "Bader charges", "method": {"name": "r²SCAN+rVV10, with Bader's analysis of the density", "program": "our DFT code", "known_error": "In our tests on over 100 crystals, our DFT code's and VASP's mean charges of an element differed by 0.01 e in the median, and by about 0.3 e at most, in perchlorates, where our DFT code's match a calculation with all the electrons."}, "notes": ["A Bader charge is not an oxidation state: in a salt it's usually smaller, and in an alloy it also counts how the atoms share the space.", "Our own script averages the atoms' charges, and gives any maximum of the density on a bond between two like atoms of a non-metal or metalloid to those atoms.", "The values leave out spin–orbit coupling.", "The remaining notes are on the crystal's structure and ground state.", "Without spin–orbit coupling, a narrow gap in r²SCAN+rVV10 of a compound of Sb, Te, Hg or Tl can be too wide as well as too narrow.", "With spin–orbit coupling a gap in r²SCAN+rVV10 is usually too narrow, so it needn't be nearer the real one than the gap without."], "values": {"mean_charges_e": {"Tl": 0.62, "Mg": 1.67, "Sn": 1.56, "S": -1.12}, "mean_basin_volumes_Å3": {"Tl": 26.6, "Mg": 6.5, "Sn": 17.5, "S": 30.5}}, "structure": {"cell": {"a": 7.811, "c": 6.534}, "sites": [["Tl", "4c", 0, 0.5, 0], ["Mg", "2a", 0, 0, 0], ["Sn", "2b", 0, 0, 0.5], ["S", "8i", 0.1655, 0.1655, 0.2586]], "relaxed_in": "r²SCAN+rVV10", "starting_structure": "a calculated one, made by putting other elements into a structure from the Materials Project or the Crystallography Open Database and relaxing it with the learned potential PET-OMat"}, "ground_state": {"method": "r²SCAN+rVV10", "program": "our DFT code", "energy_above_hull_meV_per_atom": 30, "magnetic_order": "none"}, "run_times": {"this_property": ["Our DFT code, r²SCAN+rVV10 single point with Bader charges (8 atoms, 192 k-points): 16 s on 4 vCPUs (Intel Xeon)."]}}